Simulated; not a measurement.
{"formula": "SrCrO4", "space_group": "P2_1/c", "property": "band gap under pressure", "method": {"name": "r²SCAN, from cells of slightly less and more volume with the shape and atoms relaxed, at 0 K", "program": "dft", "known_error": "In our tests of r²SCAN on nine mostly stiff crystals without moments, the gap's dE/d ln V was on average 1.0 eV from the measured one and its dE/dP 7 meV per GPa, though a soft crystal's error per GPa can be many times that."}, "notes": ["The remaining notes are on the crystal's structure and ground state.", "In a chromate or an alkali metal's vanadate, the gap in r²SCAN can be too wide, as four were by 15 to 23% in our tests."], "caution": "Some of these results are doubtful; see the notes after them.", "structure": {"cell": {"a": 6.734, "b": 7.392, "c": 8.595, "beta": 126.57}, "sites": [["Sr", "4e", 0.1709, 0.1578, 0.2731], ["Cr", "4e", 0.3119, 0.6652, 0.1971], ["O", "4e", 0.1199, 0.6618, 0.6197], ["O", "4e", 0.2003, 0.5046, 0.2568], ["O", "4e", 0.33, 0.6019, 0.0238], ["O", "4e", 0.4071, 0.2202, 0.1217]], "relaxed_in": "r²SCAN", "starting_structure": "a measured one from the Crystallography Open Database"}, "values": {"gap_slope_with_pressure_meV_per_GPa": -0.6, "gap_slope_with_log_volume_eV": 0.03, "least_direct_gap_slope_with_log_volume_eV": -0.05, "hydrostatic_bulk_modulus_GPa": 60.7}, "measured": ["The measured slope of the gap with pressure is 17 ± 5 meV/GPa, of the indirect edge, by optical absorption, on a single crystal (Gleissner et al., arXiv:1610.06738, 2016)."], "ground_state": {"method": "r²SCAN", "program": "dft", "energy_above_hull_meV_per_atom": 0, "band_gap_eV": 3.12, "magnetic_order": "none"}, "notes_on_the_results": {"notes": ["With 2% less and more volume (steps of 0.02 in ln V), and the shape and atoms relaxed, the pressure changes by +1.28 and −1.15 GPa, which is a bulk modulus of 60.7 GPa. Each 1% of volume changes a by 0.29%, b by 0.31% and c by 0.25%, and the angles too.", "The r²SCAN gap changes by −1 meV when squeezed and by +1 meV when stretched, so dE/d ln V is 0.03 eV and dE/dP is −0.6 meV per GPa.", "The least direct gap changes by +2 meV when squeezed and by −1 meV when stretched, so its dE/d ln V is −0.05 eV and its dE/dP is 0.9 meV per GPa.", "A slope of under 1 eV in the volume is within the method's error, so even its sign is unsure."]}, "run_times": {"this_property": ["r²SCAN relaxation in a fixed cell, 7 runs (24 atoms, 126 k-points): from 17 s (3 steps) to 29 s (4 steps) on 16 vCPUs (AMD EPYC), summing to 2.8 min.", "r²SCAN single point with band energies, 3 runs (24 atoms, 36 k-points): from 9 s (bands at 58 k-points) to 13 s (bands at 59 k-points) on 16 vCPUs (AMD EPYC), summing to 35 s.", "Together these used 54 vCPU-minutes."]}}